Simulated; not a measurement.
{"material": "amorphous SiO₂", "defect": "Br in place of O", "method": "These results are calculated by density functional theory, in the hybrid HSE06 unless a key names another functional. The film is modelled by 6 periodic cells, with no surface, which were chosen from 12 for a low energy, a wide gap and few dangling bonds. First the learned potential PET-MAD-S 1.6 quenched them from the melt at about 80 K/ps, with springs to keep hot anions from pairing. r²SCAN then aged each by keeping whichever of over 100 local disturbances lowered it, and r²SCAN+rVV10 relaxed it to zero stress. Plain r²SCAN then relaxed its atoms once more. Each site is a random O atom of a cell. The film only relaxes about the defect, and isn't melted or annealed with it, so an impurity that was there during growth may be bonded otherwise. Our plane-wave PAW DFT code relaxed each charge at fixed volume and spin, first in r²SCAN (500 eV) from distorted starts and from the neighbouring charges' structures, and then in HSE06 (450 eV) from the best of those, at the k-point (¼, ¼, ¼), with Γ too for the band edges. Spin–orbit coupling and zero-point motion are left out. Charged cells have Kumagai and Oba's correction, and vertical levels that of Gake et al., both in our own code, with the film's dielectric constants from perturbation theory in r²SCAN, at Γ in one to three of its cells.", "known_error": "In our tests, mostly on vacancies, H and main-group guests in oxides and nitrides, a site's thermodynamic level in HSE06 moved by 0.05 eV in VASP at the same structures (root mean square), by 0.2 in a cell four times as large, and by 0.2 with 60% more starts, which moved a mean of six sites by 0.1. Most hardly moved, and a few by 1 eV or more. Those starts moved HSE06's vertical levels by 0.4 eV, and formation energies in both HSE06 and r²SCAN by 0.2, apart from two sites in Si₃N₄. Where we compared them, HSE06's gaps of such cells lay from about 1.5 eV under measured ones (SiO₂ and AlN) to about 1 over (Nb₂O₅), so whether a level near an edge is in a real film's gap isn't settled.", "check_against_measurements": "In HSE06, eleven vertical levels in amorphous oxides were 0.9 eV from measured absorption, photoemission and detrapping energies (root mean square), which misses our bar of 0.6, though an absorption also has the attraction that these leave out. The error in a change was 1.2 eV, against 2.1 for predicting none. HSE06's thermodynamic levels in two silicate glasses failed against redox potentials in melts: under 80% of pairs were in order, and changes were worse than predicting none. A melt compensates each charge and these cells don't, and the errors follow the defect's charge, by about 1 eV for each unit.", "warnings": ["Some of these results are doubtful; see the notes after them."], "definitions": "A level is the Fermi level at which two relaxed charges are equal in energy, whatever barrier lies between them. A vertical level keeps the atoms of its first charge, and has no attraction between electron and hole. Each method's edges are its own highest filled and lowest empty levels of the same cell with nothing added. They can be tail states, and they and the film's own traps can lie on the miscoordinated atoms that a fast quench leaves. U is the level at which a charge gains an electron less that at which it loses one. It is given only at sites where every carrier is on or beside the defect, so its mean needn't be the difference of the mean levels. A carrier counts as spread if under about half of it lies in a sphere of 15 atoms' volume. So small a cell can't hold a shallow, hydrogen-like state. A state with no unpaired electron is spin-restricted. Each method has its own state of each charge, which is the lowest that it found, except that one with a spread carrier has to be 0.7 eV lower to count, and one with a carrier trapped elsewhere 0.5 eV. Charges that weren't tried can be lower, as the film itself can trap further carriers. A bond is any contact within 0.45 Å of the covalent radii's sum that no third atom bridges at over 80°. Formation energies have the Fermi level at the method's own valence edge, and exchange atoms with solid Br₂ and O₂ molecules. They leave out what the glass itself gained, where undoing the defect shows a gain. An atom's spin or share is that in its Voronoi cell.", "charges_tried": ["+1", "0", "−1"], "site": "2 of 6", "place_angstrom": [5.85, 9.45, 1.54], "bonds_of_the_O_that_was_there_in_r2scan": "Si at 1.62, Si at 1.62 Å", "the_host_cells_atoms_by_number_of_bonds_in_r2scan": {"O": {"2": 72}, "Si": {"4": 36}}, "structure_before_relaxing_made_from_the_r2scan_host": {"lattice_angstrom": [[11.727, 0.015, -0.007], [0.015, 11.403, 0.171], [-0.007, 0.171, 11.573]], "positions_angstrom": {"O1": [3.82, 2.45, 1.67], "O2": [4.86, 1.62, 11.24], "O3": [7.17, 10.68, 3.38], "O4": [0.85, 3.22, 7.81], "O5": [8.36, 8.76, 2.03], "O6": [6.43, 3.31, 5.99], "O7": [9.11, 4.17, 11.43], "O8": [11.18, 3.27, 10.03], "O9": [3.22, 9.47, 1.35], "O10": [8.32, 3.77, 4.19], "O11": [1.16, 5.36, 11.24], "O12": [7.91, 1.78, 7.53], "O13": [8.79, 6.46, 0.84], "O14": [11.63, 5.28, 2.88], "O15": [5.78, 6.83, 11.23], "O16": [3.09, 5.37, 9.44], "O17": [7.32, 2.04, 10.7], "O18": [3.64, 5.29, 0.4], "O19": [8.17, 5.28, 6.36], "O20": [9.35, 11.15, 6.89], "O21": [2.46, 0.52, 0.26], "O22": [4.16, 6.84, 4.23], "O23": [1.59, 3.27, 2.78], "O24": [9.71, 1.6, 11.51], "O25": [4.35, 0.02, 2.32], "O26": [10.11, 4.2, 7.78], "O27": [1.82, 3.36, 5.32], "O28": [9.74, 2.1, 5.67], "O29": [3.39, 2.97, 7.4], "O30": [10.5, 1.63, 8.13], "O31": [2.71, 7.66, 7.98], "O32": [7.91, 6.12, 9.99], "O33": [2.26, 5.29, 6.94], "O34": [10.15, 9.5, 11.03], "O35": [11.37, 3.28, 1.02], "O36": [10.45, 6.17, 10.46], "O37": [9.48, 6.71, 3.33], "O38": [6.07, 1.78, 3.05], "O39": [0.41, 8.67, 6.94], "O40": [2.91, 10.07, 10.35], "O41": [8.49, 11.21, 10.05], "O42": [2.39, 10.21, 7.74], "O43": [5.48, 5.63, 2.1], "O44": [10.49, 5.0, 5.21], "O45": [3.56, 0.79, 8.89], "O46": [9.61, 8.83, 5.98], "O47": [8.69, 1.38, 3.32], "O48": [3.83, 4.37, 3.79], "O49": [10.86, 8.05, 1.54], "O50": [5.88, 4.16, 11.47], "O51": [2.65, 8.63, 5.55], "O52": [0.72, 6.24, 8.84], "O53": [0.58, 7.9, 10.9], "O54": [0.8, 9.96, 0.5], "O55": [4.88, 9.89, 8.46], "O56": [7.2, 9.56, 7.13], "O57": [11.51, 7.32, 4.8], "O58": [6.25, 5.4, 4.52], "O59": [7.83, 11.16, 0.94], "O60": [7.63, 8.71, 10.56], "O61": [7.03, 0.81, 5.27], "O62": [10.34, 6.71, 7.13], "O63": [10.8, 2.86, 3.47], "O64": [5.33, 1.24, 7.14], "O65": [3.54, 1.84, 4.09], "O66": [5.32, 2.93, 9.14], "O67": [4.46, 9.29, 3.81], "O68": [5.12, 8.33, 6.26], "O69": [9.31, 9.15, 8.58], "O70": [6.15, 7.63, 8.66], "O71": [2.7, 3.19, 10.94], "Si72": [8.33, 0.85, 11.11], "Si73": [0.28, 6.41, 10.38], "Si74": [0.06, 3.68, 2.53], "Si75": [5.88, 2.74, 10.65], "Si76": [4.47, 9.85, 2.3], "Si77": [10.8, 6.07, 4.03], "Si78": [5.82, 8.86, 7.63], "Si79": [11.47, 8.79, 0.22], "Si80": [9.37, 1.3, 7.03], "Si81": [6.67, 1.8, 6.49], "Si82": [3.46, 10.57, 8.91], "Si83": [10.33, 3.1, 11.4], "Si84": [8.88, 9.63, 10.06], "Si85": [6.84, 7.34, 10.1], "Si86": [11.11, 3.1, 8.43], "Si87": [3.4, 1.83, 0.23], "Si88": [8.82, 9.66, 7.13], "Si89": [2.02, 8.8, 7.04], "Si90": [7.33, 9.98, 1.93], "Si91": [4.92, 5.55, 3.63], "Si92": [2.36, 10.31, 0.25], "Si93": [4.12, 8.26, 4.99], "Si94": [10.93, 7.91, 6.2], "Si95": [4.49, 1.52, 2.82], "Si96": [7.23, 0.81, 3.68], "Si97": [7.3, 4.45, 5.26], "Si98": [9.41, 2.56, 4.17], "Si99": [9.04, 5.75, 11.09], "Si100": [2.69, 3.24, 3.97], "Si101": [2.24, 6.15, 8.3], "Si102": [2.64, 4.81, 10.9], "Si103": [4.38, 2.0, 8.19], "Si104": [9.36, 7.51, 1.93], "Si105": [5.25, 5.38, 0.51], "Si106": [9.77, 5.28, 6.65], "Si107": [2.07, 3.68, 6.87], "Br108": [5.85, 9.45, 1.54]}}, "gap_in_hse06_ev": 7.51, "gap_in_r2scan_ev": 6.36, "levels": [{"charges": "+1/0", "above_valence_edge_in_hse06_ev": 5.14, "below_conduction_edge_in_hse06_ev": 2.37, "above_valence_edge_in_r2scan_ev": 4.17, "notes_on_hse06": ["Here a carrier lies mainly on the film's atoms beyond the defect's first neighbours at charge 0, in a trap that the film has anyway or that the defect made."]}, {"charges": "0/−1", "above_valence_edge_in_hse06_ev": 5.81, "below_conduction_edge_in_hse06_ev": 1.7, "above_valence_edge_in_r2scan_ev": 4.98, "notes_on_hse06": ["Here a carrier lies mainly on the film's atoms beyond the defect's first neighbours at charge 0 and −1, in a trap that the film has anyway or that the defect made."]}], "states_in_hse06": [{"charge": "+1", "unpaired_electrons": 0, "lowest_of_the_charges_tried_at_fermi_levels": "below 5.14 eV", "formation_energy_in_r2scan_ev": 1.83, "correction_included_in_hse06_ev": 0.55, "bonds_of_the_added_Br": "Si at 2.29, Si at 2.31 Å", "unpaired_electrons_tried_in_either_method": [0], "starts": {"HSE06": 1, "r²SCAN": 8}, "largest_force_ev_per_angstrom": 0.025, "relaxed_positions_of_atoms_that_moved_over_0.15_angstrom": {"O5": [8.58, 8.82, 2.15], "O9": [2.86, 9.61, 1.52], "O22": [4.24, 6.96, 4.12], "O54": [0.65, 10.09, 0.34], "O59": [8.0, 11.21, 0.98], "O67": [4.24, 9.46, 3.96], "Si76": [4.08, 9.97, 2.49], "Si90": [7.63, 10.06, 2.0], "Si92": [2.22, 10.42, 0.23], "Br108": [5.72, 9.04, 1.18]}}, {"charge": "0", "unpaired_electrons": 1, "carriers": "some trapped elsewhere in the film", "lowest_of_the_charges_tried_at_fermi_levels": "above 5.14 eV and below 5.81 eV", "formation_energy_in_r2scan_ev": 6.0, "bonds_of_the_added_Br": "Si at 2.16 Å", "atoms_with_most_spin": [{"atom": "Si76", "spin": 0.72, "from_the_added_atom_angstrom": 3.3, "bonds": "O at 1.61, O at 1.61, O at 1.64 Å"}], "other_minima": [{"uncorrected_energy_over_this_in_hse06_ev": 0.05, "unpaired_electrons": 1}], "unpaired_electrons_tried_in_either_method": [1], "starts": {"HSE06": 3, "r²SCAN": 18}, "largest_force_ev_per_angstrom": 0.023, "relaxed_positions_of_atoms_that_moved_over_0.15_angstrom": {"O5": [8.53, 8.83, 2.12], "O9": [2.79, 9.63, 1.57], "O22": [4.26, 6.98, 4.15], "O25": [4.16, 0.11, 2.41], "O48": [3.74, 4.56, 3.71], "O51": [2.58, 8.47, 5.67], "O54": [0.63, 10.11, 0.28], "O59": [8.04, 11.23, 1.02], "O60": [7.61, 8.66, 10.39], "O65": [3.64, 2.03, 4.14], "O67": [4.21, 9.48, 3.99], "Si76": [3.22, 10.29, 3.0], "Si92": [2.22, 10.41, 0.25], "Br108": [5.68, 9.21, 1.04]}}, {"charge": "−1", "unpaired_electrons": 0, "carriers": "some trapped elsewhere in the film", "lowest_of_the_charges_tried_at_fermi_levels": "above 5.81 eV", "formation_energy_in_r2scan_ev": 10.97, "correction_included_in_hse06_ev": 0.47, "bonds_of_the_added_Br": "Si at 2.14 Å", "trapped_pairs": [{"what": "a pair of electrons", "mainly_on": [{"atom": "Si76", "share": 0.66, "from_the_added_atom_angstrom": 3.6, "bonds": "O at 1.72, O at 1.72, O at 1.76 Å"}]}], "unpaired_electrons_tried_in_either_method": [0, 2], "starts": {"HSE06": 1, "r²SCAN": 16}, "largest_force_ev_per_angstrom": 0.032, "relaxed_positions_of_atoms_that_moved_over_0.15_angstrom": {"O5": [8.55, 8.83, 2.1], "O9": [2.79, 9.64, 1.59], "O21": [2.35, 0.62, 0.22], "O22": [4.34, 7.05, 4.11], "O25": [4.05, 0.1, 2.43], "O31": [2.68, 7.65, 8.17], "O34": [10.05, 9.38, 11.04], "O48": [3.69, 4.64, 3.69], "O51": [2.59, 8.35, 5.71], "O54": [0.63, 10.12, 0.24], "O59": [8.0, 11.22, 1.02], "O60": [7.6, 8.67, 10.4], "O65": [3.69, 2.12, 4.16], "O67": [4.11, 9.58, 4.02], "Si76": [2.87, 10.41, 3.17], "Si92": [2.24, 10.39, 0.3], "Si100": [2.72, 3.39, 3.96], "Br108": [5.63, 9.2, 1.12]}}], "notes_on_the_results": {"warnings": ["HSE06 often shares a hole between two O in silica, as at five of our six sites of Al there, where spin resonance finds it on one."]}}